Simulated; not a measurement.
{"formula": "Na2H2P2O7", "space_group": "Fddd", "property": "band gap", "method": {"name": "HSE06, without phonons or spin–orbit coupling, but for the values that name the coupling", "program": "dft"}, "notes": ["HSE06's band edges were sought on its k-mesh, at points where the ground state's bands lie at or near their edges, and where its own levels pointed to a narrower gap. So a place that symmetry doesn't fix is usually taken from those bands, and is only rough.", "Coordinates of k are in the reciprocal axes of the conventional cell."], "structure": {"origin_choice": 2, "cell": {"a": 6.839, "b": 12.273, "c": 27.235}, "sites": [["Na", "32h", 0.0253, 0.2668, 0.4235], ["H", "16f", 0.125, 0.4465, 0.125], ["H", "16g", 0.125, 0.125, 0.5084], ["P", "32h", 0.0328, 0.018, 0.302], ["O", "16g", 0.125, 0.125, 0.2776], ["O", "32h", 0.0288, 0.0442, 0.7439], ["O", "32h", 0.0674, 0.2867, 0.3339], ["O", "32h", 0.101, 0.3047, 0.6685]], "relaxed_in": "r²SCAN", "starting_structure": "a measured one from the Crystallography Open Database"}, "values": {"band_gap_eV": 7.2, "gap_type": "indirect", "valence_top_at": "near k = (0.52, 0.1, 0)", "conduction_bottom_at": "Γ", "least_direct_gap_eV": 7.28, "least_direct_gap_at": "Γ", "band_gap_with_spin_orbit_eV": 7.2}, "ground_state": {"method": "r²SCAN", "program": "dft", "energy_above_hull_meV_per_atom": 0, "band_gap_eV": 6.03, "magnetic_order": "none"}, "notes_on_the_results": {"notes": ["Spin–orbit coupling doesn't change the gap in r²SCAN on this structure, and so is taken not to change HSE06's."], "on_the_method": {"known_error": "In our tests on 19 crystals other than halides to which it gave over 6 eV, HSE06 missed the measured gap, mostly an edge of absorption, by 0.65 eV on average, and was usually too narrow."}}, "run_times": {"this_property": ["HSE06 single point with band energies (52 atoms, 12 k-points, bands at 4 k-points): 42 s on 16 vCPUs (AMD EPYC).", "r²SCAN+SOC single point with band energies (52 atoms, 20 k-points, with a search for the band edges over many further k-points): 35 s on 16 vCPUs (AMD EPYC).", "Together these used 21 vCPU-minutes.", "Of these, the runs added for a study of the band edges with spin–orbit coupling (methods run: r²SCAN+SOC) used 9.3 vCPU-minutes.", "A calculation may also rest on runs that weren't added for it."]}}